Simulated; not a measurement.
{"formula": "Sr3EuIrO6", "space_group": "R-3c", "property": "refractive index and optical absorption", "method": {"name": "r²SCAN by independent particles, moved to HSE06's gap, without excitons, local fields, phonons or spin–orbit coupling", "program": "dft", "known_error": "We have no test on magnets, and in our tests on 54 other crystals with direct gaps over 1.2 eV, it missed the refractive index measured below the gap by 3% on average."}, "notes": ["Spin–orbit coupling, which is left out, splits a partly filled f shell, and may change the gap and this spectrum markedly.", "The onsets share the error of HSE06's gap. We have no test on trivalent europium, whose empty 4f level may set the gap, and in our tests on three chalcogenides of divalent europium, whose gaps start from 4f levels, HSE06 was 1 to 1.5 eV narrower than the measured gap.", "Coordinates of k are in the reciprocal axes of the conventional cell.", "The remaining notes are on the crystal's structure and ground state.", "r²SCAN puts Eu's filled 4f levels too high, which narrows the gap of a compound of divalent Eu or closes it, and its volume can be 5% too small. It also binds trivalent Eu too weakly, by about 0.6 eV for each Eu atom beyond its usual error, in our test against measurement.", "The ground state's two gaps alone don't show whether spin–orbit coupling has inverted the bands.", "Beside the open 4f shell of trivalent Ce, Eu or Yb, the gap in r²SCAN usually opens at the 4f levels, and was 4 to 8 times too narrow in our tests on five oxides.", "r²SCAN can choose the wrong magnetic order, or give one to a crystal that really has none."], "caution": "Some of these results are doubtful; see the notes after them.", "values": {"refractive_index_at_long_wavelengths": 2.23, "electronic_permittivity": 5.05, "refractive_index_at_589_nm": 2.43, "refractive_index_at_589_nm_by_polarisation": {"across c": 1.85, "along c": 3.58}, "birefringence_at_long_wavelengths": 0.497, "birefringence_at_589_nm": 1.728, "abbe_number": null, "onset_of_direct_absorption_at_1_per_μm_eV": 1.67, "onset_above_band_gap_eV": 0.02, "onset_of_direct_absorption_at_10_per_μm_eV": 2.23, "direct_absorption_at_589_nm_per_μm": 3.2, "efficiency_of_an_ideal_solar_cell_0.5_μm_thick_by_direct_absorption_percent": 25.1}, "structure": {"cell": {"a": 9.804, "c": 11.527}, "sites": [["Sr", "18e", 0.3684, 0, 0.25], ["Eu", "6a", 0, 0, 0.25], ["Ir", "6b", 0, 0, 0], ["O", "36f", 0.0246, 0.1825, 0.3925]], "relaxed_in": "r²SCAN", "starting_structure": "a guess, made by putting other elements into another crystal's structure, and relaxing or resizing it with learned potentials"}, "ground_state": {"method": "r²SCAN", "program": "dft", "energy_above_hull_meV_per_atom": 0, "magnetic_order": "antiferromagnetic"}, "notes_on_the_results": {"notes": ["Every transition is moved up by 1.44 eV, which makes the least direct gap 1.67 eV, as in HSE06. The band gap in HSE06 is 1.65 eV, and without phonons nothing is absorbed between the two.", "The transition across r²SCAN's least direct gap, at a point near k = (0, 0.58, 0.73), is forbidden or nearly so: its Kane energy 2|p|²/m is under 0.01 eV. No transition at that point up to 3.0 eV higher has a mean Kane energy of 1 eV.", "Up to 9 eV, the mean ε₂, smoothed by 0.1 eV, has peaks of 6.0 at 2.4 eV, 1.7 at 5.4 eV, 5.2 at 7.2 eV and 6.5 at 8.5 eV.", "Light of 589 nm lies above the direct gap, so the index there is the real part of a complex one, which we haven't tested and which can change fast with the wavelength. The mean index doesn't rise from 656 nm to 486, where it is 2.40 and 1.80, so it has no Abbe number.", "The mean indices, the absorption, its onsets and the efficiency are from n and k averaged over the three principal polarisations, whose permittivities are the eigenvalues of the complex tensor. The electronic permittivity is the mean of those eigenvalues in the static limit, and so needn't be the mean index squared. At 589 nm the three polarisations have indices of 1.85, 1.85 and 3.58, and coefficients 4πk/λ of 1.6, 1.6 and 6.3 per μm. Where the polarisations differ much, a real film or powder can be far from their mean, depending on its grains' size and orientation.", "Sunlight (AM1.5G) offers 24.2 mA/cm² above the band gap of 1.65 eV, of which a film 500 nm thick on a mirror, with no reflection at its front, absorbs 20.3. With only the radiative loss of a perfect absorber with that gap, a film's efficiency would be 25.1%. That is as uncertain as the absorption near the edge.", "At photon energies where a polarisation has a negative ε₁ and an ε₂ under 0.05, it reflects light and hardly absorbs it, so its k counts as zero in the absorption, the onsets and the efficiency.", "The shift exceeds the gap that it corrects, so the strength of the absorption near the edge is uncertain. Where that absorption is strong, the index is uncertain too, even at long wavelengths. In a magnet one shift for all transitions is crude, and those within an ion's own shell, which colour many such crystals, are missing. If p, d or f levels of Ir form a band edge, spin–orbit coupling mixes them, which can brighten a weak or forbidden transition, though not one that parity forbids. r²SCAN misplaces the f levels of Eu, so the transitions from or to them are unreliable.", "The remaining notes are on the crystal's structure and ground state.", "Its Eu has a moment of about 6 μB, which marks it as trivalent, or nearly so. The real trivalent ion has no moment in its ground state, since its orbital moment, which is left out here, cancels its spin. r²SCAN also puts its one empty majority-spin 4f level at or just above the Fermi level, which closes any real gap or makes it far too narrow."]}, "run_times": {"this_property": ["HSE06 single point with band energies (22 atoms, 3×3×3 k-mesh, bands at 5 k-points, spin-polarised): 2.9 min on 16 vCPUs (Intel Xeon).", "r²SCAN single point with independent-particle optics (22 atoms, 128 k-points, 232 bands, k·p interpolation between the k-points, spin-polarised): 52 s on 16 vCPUs (AMD EPYC).", "r²SCAN single point with independent-particle optics (22 atoms, 128 k-points, 1 k-point for the optics, 90 empty bands, spin-polarised): 38 s on 16 vCPUs (AMD EPYC).", "Together these used 70 vCPU-minutes."]}}